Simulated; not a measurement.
{"formula": "InSe", "space_group": "C2/m", "property": "point defect", "of": {"defect": "P on Se's site"}, "method": {"name": "DD-RSH-CAM supercell at one k-point, with the atoms held where r²SCAN+rVV10 left them after a search in PBEsol, and corrected for its size", "program": "VASP 6.6.1, with our DFT code for the band gap and the permittivities, and pydefect 0.10.1 for the correction", "known_error": "Four deep acceptors' levels were 0.4 to 1.2 eV deeper than measured."}, "notes": ["Charges from +3 to −1 were calculated, in a supercell of 48 atoms whose images lie 11.1 Å apart. There, at one mean-value k-point, away from Γ, VASP relaxed 15 defect structures with PBEsol, and then, with r²SCAN+rVV10, the best at each charge that the defect held. A relaxation stops, often at its first step in the second functional, once it is predicted to gain under 4 meV more in the first or 8 meV in the second, and that gain is counted. One that runs out of steps may have up to 50 meV left. The size correction (after Kumagai and Oba) uses a static permittivity of 11 to 20 by axis.", "Only the nearest neighbours are listed, so longer bonds may be left out.", "The remaining notes are on the crystal's structure and ground state.", "The gap in r²SCAN+rVV10 is typically 20 to 30% too narrow, by our tests."], "caution": "The crystal's structure or ground state is in some doubt; see the notes after the results.", "structure": {"cell": {"a": 11.752, "b": 4.106, "c": 4.711, "beta": 110.35}, "sites": [["In", "4i", 0.1131, 0, 0.4644], ["Se", "4i", 0.3424, 0, 0.8506]], "relaxed_in": "r²SCAN+rVV10", "starting_structure": "a calculated one from the Materials Project"}, "values": {"host_band_gap_eV": 1.68, "stable_charges": [1, -1], "transition_levels": [{"charges": "+1/-1", "above_valence_band_eV": 0.4, "below_conduction_band_eV": 1.27}]}, "ground_state": {"method": "r²SCAN+rVV10", "program": "our DFT code", "energy_above_hull_meV_per_atom": 14, "magnetic_order": "none"}, "notes_on_the_results": {"notes": ["VASP then ran DD-RSH-CAM on five of the defect's structures and on the perfect cell, with the atoms held. Those are the states that were stable in r²SCAN or might become so, and the hybrid hasn't tested any other charge. The valence-band top is the perfect cell's highest level, moved by r²SCAN's step from its k-point to the true top, and the gap of 1.7 eV is DD-RSH-CAM's by our DFT code. DD-RSH-CAM's share of exact exchange falls from 100% at short range to 10% at long range, which is the inverse of the crystal's electronic permittivity, and is half way between at 0.4 Å.", "As the Fermi level rises through the gap, the defect's charge goes from +1 to −1. (+1/−1) lies 0.40 eV above the valence-band top and 1.27 eV below the conduction-band bottom. It takes more than one electron at once (negative U), and there the charge 0 lies 0.28 eV higher.", "Counting from the valence-band top, the study from r²SCAN+rVV10's energies, in HSE06's gap of 1.6 eV, has (+1/−1) at 0.23 eV. That puts (+1/−1) 1.35 eV below HSE06's conduction-band bottom.", "At a charge of −1, it has 3 In at 2.57 Å, where Se had 3 In at 2.68 Å. At a charge of +1, it has 1 Se at 2.32 Å and 2 In at 2.59 Å, where Se had 3 In at 2.68 Å (of which 1 In is now 4.02 Å away), and lies 0.7 Å off the site.", "The remaining notes are on the crystal's structure and ground state.", "The crystal lies 14 meV per atom above another structure of this formula, one from the Materials Project in space group R3m."]}, "run_times": {"this_property": ["Our DFT code, r²SCAN DFPT permittivity and Born charges with their ground state (4 atoms, 147 k-points, 784-point k-mesh for the density and further k-points of its own for the field's response): 30 s on 16 vCPUs (AMD EPYC).", "Our DFT code, RPA@r²SCAN dielectric matrix at one q-point with its ground state (4 atoms, 6 k-points, 957 empty bands, 150 eV screening cutoff): 9 s on 16 vCPUs (AMD EPYC).", "Our DFT code, DD-RSH-CAM single point (4 atoms, 147 k-points): 39 s on 16 vCPUs (AMD EPYC).", "Our DFT code, DD-RSH-CAM's screened stand-in single point with band energies (4 atoms, 147 k-points, bands at 8 k-points): 98 s on 16 vCPUs (AMD EPYC).", "Our DFT code, r²SCAN single point, 2 runs (4 atoms): 6 s (100 k-points) and 10 s (360 k-points) on 4 vCPUs (AMD EPYC).", "Our DFT code, r²SCAN single point with band energies, 5 runs (4 atoms): from 6 s (100 k-points, bands at 11 k-points) to 10 s (100 k-points, bands at 156 k-points) on 4 vCPUs (AMD EPYC), summing to 38 s.", "Our DFT code, HSE06 single point with band energies (4 atoms, 147 k-points, bands at 8 k-points): 80 s on 16 vCPUs (AMD EPYC).", "Our DFT code, r²SCAN DFPT Γ-point phonons, permittivity and Born charges with their ground state (4 atoms, 147 k-points, 784-point k-mesh for the density and further k-points of its own for the field's response): 34 s on 16 vCPUs (AMD EPYC).", "pydefect, finite-size charge corrections, 34 runs: 2 to 3 s each on 4 vCPUs (AMD EPYC), summing to 79 s.", "Its runs, timed or not, include those on the perfect crystal, and the semilocal search for the defect's structures."]}}